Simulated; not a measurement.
{"formula": "LaY2HfN4", "space_group": "P2/m", "property": "relaxed structure and formation energy", "method": {"name": "r²SCAN", "program": "dft", "known_error": "On compounds other than oxides and halides in our tests, it missed measured formation enthalpies by 0.06 eV per atom and volumes by 1.6% on average. Its competing phases and elements may have used any of our builds. Put on one zero, their energies agreed within 0.13 meV per atom in nine of ten, but about one magnetic run in fifty ended in another state."}, "notes": ["A learned potential took the relaxation's first steps, and DFT finished it. No distortion of lower symmetry was looked for, except any that an order of spins or orbitals brings, so the crystal may be unstable against one.", "The values with spin–orbit coupling rest on a further run, with no atom moved. All the others leave it out.", "The hull is built from a list of measured and predicted phases of these elements, in the same method. Most of those were relaxed by a learned potential and then loosely by DFT, which in a few left the potential's cell as it was.", "In our tests the cohesive energies of 22 transition metals missed by 0.4 eV per atom on average, and a compound carries its elements' errors in proportion.", "The states at the Fermi level are averaged over about 0.1 eV.", "A label such as Y1 counts that element's sites, in the structure's order.", "Our list of phases has no other structure of this formula, so none was compared."], "structure": {"cell": {"a": 5.947, "b": 3.44, "c": 6.065, "beta": 109.26}, "sites": [["La", "1a", 0, 0, 0], ["Y", "1e", 0.5, 0.5, 0], ["Y", "1g", 0.5, 0, 0.5], ["Hf", "1f", 0, 0.5, 0.5], ["N", "2m", 0.2376, 0, 0.7267], ["N", "2n", 0.2463, 0.5, 0.2788]], "relaxed_in": "r²SCAN", "before_relaxation": {"source": "a calculated one from the Alexandria database", "space_group": "P2/m", "cell": {"a": 5.967, "b": 3.452, "c": 6.075, "beta": 109.18}, "sites": [["La", "1a", 0, 0, 0], ["Y", "1e", 0.5, 0.5, 0], ["Y", "1g", 0.5, 0, 0.5], ["Hf", "1f", 0, 0.5, 0.5], ["N", "2m", 0.2359, 0, 0.7261], ["N", "2n", 0.2454, 0.5, 0.2771]]}}, "values": {"formation_energy_eV_per_atom": -1.77, "energy_above_hull_meV_per_atom": 104, "cohesive_energy_eV_per_atom": 6.48, "band_gap_eV": 0.0, "states_at_fermi_level_per_eV_per_atom": 0.16, "unenhanced_sommerfeld_coefficient_mJ_per_K2_per_mol_of_atoms": 0.37, "density_g_per_cm3": 7.82, "volume_Å3_per_atom": 14.64, "magnetic_order": "none", "formation_energy_with_spin_orbit_eV_per_atom": -1.769, "band_gap_with_spin_orbit_eV": 0.0, "states_at_fermi_level_with_spin_orbit_per_eV_per_atom": 0.16, "dimensions_of_bonding": 3, "is_polar": false, "nearest_neighbours_Å": {"Hf–N": 2.29, "Y–N": 2.39, "La–N": 2.51}, "neighbours": {"La": "6 N (2 at 2.51 and 4 at 2.52 Å), 6 Y (4 at 3.44 and 2 at 3.48 Å), 2 La at 3.44 Å and 4 Hf at 3.49 Å [LaN₆ octahedron, angles 83 to 97°]", "Y1": "6 N (4 at 2.54 and 2 at 2.61 Å), 4 La at 3.44 Å, 6 Y (2 at 3.44 and 4 at 3.49 Å) and 2 Hf at 3.48 Å [YN₆ octahedron, angles 85 to 95°]", "Y2": "6 N (4 at 2.39 and 2 at 2.40 Å), 4 Hf at 3.44 Å, 6 Y (2 at 3.44 and 4 at 3.49 Å) and 2 La at 3.48 Å [YN₆ octahedron, angles 85 to 95°]", "Hf": "6 N (2 at 2.29 and 4 at 2.36 Å), 6 Y (4 at 3.44 and 2 at 3.48 Å), 2 Hf at 3.44 Å and 4 La at 3.49 Å [HfN₆ octahedron, angles 86 to 94°]", "N1": "2 Hf at 2.36 Å, 3 Y (1 at 2.40 and 2 at 2.54 Å) and 1 La at 2.51 Å", "N2": "1 Hf at 2.29 Å, 3 Y (2 at 2.39 and 1 at 2.61 Å) and 2 La at 2.52 Å"}, "lowest_mixture_of_other_formulas": [{"formula": "Y5HfN6", "space_group": "C2/m", "share_of_atoms": 0.6, "formation_energy_eV_per_atom": -1.98, "structure_is_from": "Alexandria"}, {"formula": "LaHfN2", "space_group": "R-3m", "share_of_atoms": 0.3, "formation_energy_eV_per_atom": -1.777, "structure_is_from": "Alexandria"}, {"formula": "LaN", "space_group": "I4mm", "share_of_atoms": 0.1, "formation_energy_eV_per_atom": -1.531, "structure_is_from": "our own calculations"}], "energy_above_that_mixture_meV_per_atom": 104}, "notes_on_the_results": {"notes": ["Through its 6 N, La shares edges with 2 La, 6 Y and 4 Hf, and corners with 6 Y. Through its 6 N, Y1 shares edges with 4 La, 6 Y and 2 Hf, and corners with 6 Hf. Through its 6 N, Y2 shares edges with 2 La, 6 Y and 4 Hf, and corners with 6 La. Through its 6 N, Hf shares edges with 4 La, 6 Y and 2 Hf, and corners with 6 Y.", "The formation energy is relative to double hcp La, hcp Y (ferromagnetic in r²SCAN, unlike the real metal; the moments lower that metal by about 40 meV per Y atom), hcp Hf and N₂ molecules.", "The LaN in the mixture lies 12 meV per atom below a measured form, which is in space group Fm-3m (COD 1537959).", "No lower state came from starting with parallel spins."]}, "run_times": {"relaxation_and_ground_state": ["The learned potential PET-MAD, first guess at the structure, which DFT may not use (8 atoms): 12 s on 4 vCPUs (AMD EPYC).", "r²SCAN single point, 4 runs (8 atoms): from 13 s (250 k-points, light settings) to 22 s (250 k-points, spin-polarised, light settings) on 4 vCPUs (Intel Xeon), summing to 74 s.", "r²SCAN single point (8 atoms, 686 k-points): 21 s on 16 vCPUs (Intel Xeon).", "r²SCAN relaxation, 2 runs (8 atoms): 21 s (336 k-points, 5 steps) and 21 s (686 k-points, 3 steps) on 16 vCPUs (Intel Xeon).", "r²SCAN single point with band energies (8 atoms, 384 k-points, bands at 514 k-points): 20 s on 16 vCPUs (Intel Xeon).", "r²SCAN single point with density of states (8 atoms, 150 k-points, 1,200-point k-mesh for the density of states): 17 s on 16 vCPUs (Intel Xeon).", "r²SCAN+SOC single point with density of states (8 atoms, 150 k-points, 1,200-point k-mesh for the density of states): 29 s on 16 vCPUs (Intel Xeon).", "Together these used 40 vCPU-minutes."]}}